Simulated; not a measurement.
{"material": "amorphous SiO₂/largely crystalline HfO₂ with an oxide layer of 75% Gd and 25% Mg", "family": "dipole layers between amorphous silica and largely crystalline hafnia", "design": {"dopant": "Gd", "codopant": "Mg", "share": 25}, "added_cations_1e14_per_cm2": {"Gd": 5.44, "Mg": 1.81}, "method": "Learned potentials made this structure. NEP89 quenched the two films, and PET-MAD relaxed them, and then, with every mass set to 25 u, melted the middle of the stack at 5000 K, held it at 3200 K for 4.5 ps, cooled it to 1400 K in 9 ps and then to 100 K, and relaxed it. r²SCAN in VASP at 420 eV (PAW, Γ point, dipole correction) then relaxed it for up to 12 steps, towards 0.12 eV/Å. Atoms tagged 0 stayed where the potentials put them, and those tagged 2 moved as one body. A threshold shift is the vacuum step of a blank, which is the same stack with a layer of HfO₂, less this stack's. The learned potential is poor for open 4f shells, so it melted Y in place of Gd, and only the DFT relaxation tells the two apart. There Gd is trivalent, with its 4f electrons held in the core, so their levels are left out of the gap. Our DFT code has no PAW file of Eu, Gd or Yb with 4f in the core, so VASP calculated these cells. The undoped ones are our DFT code's.", "check_against_measurements": "This method missed its check: for six elements, differences between mean shifts were 0.32 V off, where 0.25 was allowed and predicting no change gives 0.44. That supports a large change's direction, and not its size. The other quantities are unchecked. Measured with Gd alone, in other stacks: about −0.35 V from a cap of unknown dose, though +0.11 V without the gate's silicon overlayer (Caraveo-Frescas et al., Applied Physics Letters, 2012).", "limits": "There is no silicon channel, gate metal or fixed charge, and the layer was put at the interface by hand. The potentials have no explicit long-range electrostatics. PET-MAD's energies favour large dipoles more than r²SCAN's do, so it probably exaggerates differences between layers. The slab's free faces can set its gap. The melt's height is fixed by an assumed volume for each oxide, which the added thickness mostly repeats.", "note": "This is one small glass. Its step scatters from glass to glass by 0.6 to 1.2 V, depending on the layer, so only the mean of many is a prediction. A state's shares are of its weight inside VASP's PAW spheres, and another division would give other shares.", "zero_of_the_shifts": "The blank only adds HfO₂ to HfO₂, which should shift nothing, yet its vacuum step lies 0.26 ± 0.05 V from that of the stack with no layer, for an unknown cause. So the zero of these shifts is unsure by about that much, and those from the blank were mostly more negative than the measured ones.", "threshold_shift_of_all_cells_V": {"mean": -0.456, "standard_error": 0.075, "cells": 126, "mean_from_the_stack_with_no_layer": -0.186}, "r2SCAN": {"vacuum_step_hafnia_less_silica_eV": 0.433, "slab_gap_eV": 3.477, "highest_filled_state_shares": {"O": 0.94, "Si": 0.0, "Hf": 0.05, "Mg": 0.0, "Gd": 0.01}, "lowest_empty_state_shares": {"O": 0.47, "Si": 0.51, "Hf": 0.0, "Mg": 0.0, "Gd": 0.02}, "threshold_shift_V": -1.7, "largest_force_left_eV_per_angstrom": 0.113, "dopants": {"Gd": {"effective_coordination_number": 5.86, "oxygen_bond_angstrom": 2.333, "share_of_its_oxygens_on_Si": 0.63, "share_of_its_oxygens_on_Hf": 0.56}, "Mg": {"effective_coordination_number": 4.15, "oxygen_bond_angstrom": 2.008, "share_of_its_oxygens_on_Si": 0.62, "share_of_its_oxygens_on_Hf": 0.5}}, "Si_O_Si_bridges": 38, "oxygens_on_one_Si": 20, "O_O_bonds": 0}, "structure_from_the_learned_potentials": {"cell_angstrom": [10.5, 10.5, 29.0], "elements": "O O Si O O O O O O Si Si O Si Si Si O O O Si O O O Si O O O Si Si O O Si O O O Si O Si O O Si O O O O O Si O Si O Si Si O O Si Si Si O O O O O Si O O O O Si Si O O O O Hf O O Hf Hf O O Hf O O O Hf O O O O O O O O O Hf O O O Hf Hf O O Hf O Hf O O Hf O Hf O Hf O O O Hf O Hf Hf O O O O O Hf Hf O Hf Hf Hf Hf O O O O O O Hf O O O O Hf O O Mg O Gd Gd O O O O O O O Mg Gd Gd Gd Gd O O O", "tags": "0111101110000010111110111110000101101110001000100110001101101110110101012112212111112221121122221122211112222121211112222211211211111122112222221111111111111111111", "positions_angstrom": [[4.499, 5.243, 8.092], [1.828, 0.709, 12.147], [3.482, 4.398, 12.249], [7.342, 9.791, 10.864], [2.556, 7.739, 11.118], [5.368, 9.921, 7.922], [4.608, 4.787, 13.365], [8.152, 1.91, 11.088], [7.486, 4.821, 17.854], [0.792, 3.009, 8.742], [7.914, 2.068, 6.468], [8.447, 5.785, 8.601], [2.76, 0.124, 5.728], [0.438, 2.083, 5.958], [8.968, 6.027, 10.161], [2.792, 8.955, 5.314], [5.921, 8.154, 15.823], [8.031, 7.216, 10.727], [1.726, 6.372, 10.824], [8.67, 4.601, 10.897], [0.095, 6.391, 10.492], [0.823, 3.657, 5.573], [3.947, 8.583, 10.937], [5.892, 1.217, 9.902], [3.623, 0.321, 14.114], [2.149, 5.391, 12.102], [3.453, 4.528, 9.275], [3.788, 9.513, 8.115], [1.086, 4.467, 8.024], [6.609, 2.054, 5.463], [2.963, 7.455, 6.145], [5.396, 7.85, 10.618], [4.731, 3.863, 5.838], [2.498, 3.099, 9.256], [6.887, 8.239, 11.309], [4.02, 1.155, 5.309], [10.326, 6.743, 16.3], [0.755, 7.026, 14.997], [4.256, 9.561, 12.144], [8.201, 5.135, 7.144], [9.337, 1.757, 5.715], [6.716, 5.608, 6.575], [4.205, 4.253, 10.749], [8.079, 3.522, 7.172], [2.84, 0.066, 7.347], [6.01, 0.874, 8.337], [6.806, 8.24, 12.903], [5.057, 2.26, 5.995], [9.622, 5.495, 6.374], [9.247, 3.114, 11.225], [7.306, 0.868, 16.18], [3.342, 8.028, 7.622], [1.396, 0.926, 5.267], [5.08, 5.308, 6.563], [1.867, 8.235, 14.933], [5.42, 4.181, 14.679], [7.493, 1.018, 7.658], [9.744, 3.11, 12.768], [7.022, 4.3, 14.504], [1.676, 6.366, 6.162], [2.492, 5.795, 9.533], [6.929, 0.841, 11.157], [10.351, 2.848, 10.009], [4.261, 6.503, 5.764], [3.555, 9.658, 9.718], [1.36, 1.187, 14.818], [0.707, 5.04, 6.511], [2.034, 0.206, 13.635], [0.707, 1.94, 7.54], [9.47, 5.383, 16.113], [5.08, 1.998, 7.608], [5.935, 1.069, 12.388], [9.031, 4.706, 22.194], [5.443, 10.3, 20.181], [3.783, 10.091, 18.02], [3.78, 2.12, 23.299], [7.28, 2.12, 23.301], [5.638, 2.197, 19.528], [5.529, 6.069, 23.674], [2.058, 8.85, 18.292], [2.059, 10.17, 19.968], [3.646, 7.481, 17.664], [9.237, 7.468, 19.415], [5.513, 8.716, 17.698], [0.276, 8.843, 21.918], [9.032, 3.264, 23.723], [3.779, 8.842, 21.915], [3.614, 4.94, 18.083], [0.848, 6.936, 17.58], [3.784, 6.12, 21.715], [3.619, 2.3, 17.934], [0.241, 9.893, 18.13], [7.274, 8.841, 21.916], [9.024, 9.955, 22.201], [7.278, 6.122, 21.715], [9.025, 0.82, 23.673], [0.66, 2.02, 17.72], [0.265, 6.121, 19.592], [5.527, 9.958, 22.204], [7.284, 3.592, 21.907], [2.029, 3.262, 23.717], [8.825, 8.986, 18.121], [1.987, 2.186, 19.922], [1.999, 3.528, 18.45], [8.98, 5.063, 20.14], [0.28, 6.123, 21.714], [5.532, 4.708, 22.192], [5.528, 0.824, 23.68], [0.276, 7.365, 23.304], [5.774, 0.17, 16.272], [3.778, 7.366, 23.304], [7.062, 9.944, 18.364], [9.024, 8.51, 23.728], [5.591, 4.997, 19.949], [9.15, 3.475, 17.48], [2.032, 7.438, 19.754], [7.323, 6.177, 19.541], [0.278, 2.119, 23.298], [2.027, 6.066, 23.67], [3.782, 3.59, 21.905], [2.028, 0.82, 23.671], [0.276, 0.872, 21.714], [7.223, 7.444, 17.893], [7.24, 0.987, 19.653], [7.274, 7.366, 23.305], [5.183, 5.347, 15.883], [0.253, 0.983, 19.534], [2.027, 9.954, 22.199], [3.29, 5.953, 16.241], [3.822, 6.348, 19.607], [2.037, 4.896, 20.068], [9.663, 2.734, 15.643], [8.973, 2.161, 19.169], [9.032, 10.232, 20.048], [3.786, 0.872, 21.716], [2.028, 8.509, 23.726], [3.85, 0.989, 19.626], [0.193, 4.497, 18.314], [7.275, 0.872, 21.717], [0.28, 3.592, 21.903], [5.525, 8.513, 23.733], [2.032, 4.706, 22.192], [9.028, 6.068, 23.672], [5.53, 3.266, 23.718], [8.264, 2.789, 14.187], [1.475, 9.186, 13.697], [3.729, 1.069, 16.145], [7.334, 6.408, 15.94], [7.402, 1.072, 14.58], [1.905, 9.242, 16.215], [8.688, 0.069, 16.589], [7.262, 2.215, 17.137], [4.852, 2.865, 15.407], [9.192, 7.901, 16.361], [2.101, 4.393, 15.879], [0.019, 0.766, 16.288], [5.544, 3.642, 17.934], [5.737, 9.78, 13.981], [0.972, 3.326, 14.303], [3.785, 1.224, 11.552], [2.864, 3.01, 12.76], [3.229, 7.38, 14.832], [5.429, 7.53, 19.517]]}, "structure_after_r2SCAN": {"cell_angstrom": [10.5, 10.5, 29.0], "elements": "O O Si O O O O O O Si Si O Si Si Si O O O Si O O O Si O O O Si Si O O Si O O O Si O Si O O Si O O O O O Si O Si O Si Si O O Si Si Si O O O O O Si O O O O Si Si O O O O Hf O O Hf Hf O O Hf O O O Hf O O O O O O O O O Hf O O O Hf Hf O O Hf O Hf O O Hf O Hf O Hf O O O Hf O Hf Hf O O O O O Hf Hf O Hf Hf Hf Hf O O O O O O Hf O O O O Hf O O Mg O Gd Gd O O O O O O O Mg Gd Gd Gd Gd O O O", "tags": "0111101110000010111110111110000101101110001000100110001101101110110101012112212111112221121122221122211112222121211112222211211211111122112222221111111111111111111", "positions_angstrom": [[4.499, 5.243, 8.092], [1.648, 0.939, 11.864], [3.394, 4.509, 12.193], [7.232, 9.758, 11.016], [2.454, 7.775, 11.081], [5.368, 9.921, 7.922], [4.495, 5.06, 13.238], [8.136, 1.86, 11.038], [7.32, 5.184, 17.61], [0.792, 3.009, 8.742], [7.914, 2.068, 6.468], [8.447, 5.785, 8.601], [2.76, 0.124, 5.728], [0.438, 2.083, 5.958], [8.877, 6.034, 10.171], [2.792, 8.955, 5.314], [5.626, 8.485, 15.73], [7.931, 7.193, 10.783], [1.623, 6.416, 10.764], [8.542, 4.581, 10.82], [-0.003, 6.41, 10.452], [0.823, 3.657, 5.573], [3.863, 8.598, 10.949], [5.891, 1.196, 9.887], [3.384, 0.621, 13.841], [2.004, 5.421, 12.032], [3.411, 4.578, 9.25], [3.788, 9.513, 8.115], [1.086, 4.467, 8.024], [6.609, 2.054, 5.463], [2.963, 7.455, 6.145], [5.31, 7.826, 10.704], [4.731, 3.863, 5.838], [2.485, 3.115, 9.262], [6.791, 8.191, 11.427], [4.02, 1.155, 5.309], [10.165, 7.101, 16.067], [0.651, 7.324, 14.793], [4.146, 9.611, 12.122], [8.201, 5.135, 7.144], [9.337, 1.757, 5.715], [6.716, 5.608, 6.575], [4.146, 4.331, 10.716], [8.079, 3.522, 7.172], [2.84, 0.066, 7.347], [6.01, 0.874, 8.337], [6.71, 8.163, 13.033], [5.057, 2.26, 5.995], [9.622, 5.495, 6.374], [9.168, 3.117, 11.158], [7.124, 1.205, 16.011], [3.342, 8.028, 7.622], [1.396, 0.926, 5.267], [5.08, 5.308, 6.563], [1.736, 8.555, 14.687], [5.316, 4.477, 14.546], [7.493, 1.018, 7.658], [9.641, 3.231, 12.688], [6.909, 4.609, 14.339], [1.676, 6.366, 6.162], [2.433, 5.84, 9.49], [6.875, 0.841, 11.184], [10.3, 2.885, 9.966], [4.261, 6.503, 5.764], [3.53, 9.649, 9.698], [1.108, 1.482, 14.566], [0.707, 5.04, 6.511], [1.776, 0.512, 13.392], [0.707, 1.94, 7.54], [9.313, 5.744, 15.885], [5.08, 1.998, 7.608], [5.836, 1.159, 12.343], [8.86, 5.034, 21.906], [5.263, 10.58, 19.874], [3.59, 10.411, 17.799], [3.609, 2.447, 23.012], [7.109, 2.448, 23.014], [5.479, 2.506, 19.348], [5.358, 6.396, 23.386], [1.87, 9.168, 18.056], [1.88, 10.502, 19.708], [3.458, 7.804, 17.463], [9.066, 7.779, 19.179], [5.332, 9.072, 17.636], [0.105, 9.17, 21.63], [8.862, 3.592, 23.436], [3.608, 9.17, 21.627], [3.432, 5.276, 17.838], [0.647, 7.292, 17.374], [3.613, 6.448, 21.428], [3.485, 2.625, 17.74], [0.078, 10.186, 17.877], [7.103, 9.169, 21.628], [8.853, 10.282, 21.913], [7.107, 6.45, 21.428], [8.854, 1.148, 23.386], [0.704, 2.236, 17.476], [0.1, 6.443, 19.33], [5.356, 10.286, 21.916], [7.113, 3.92, 21.62], [1.858, 3.589, 23.429], [8.659, 9.318, 17.896], [1.838, 2.533, 19.726], [1.862, 3.832, 18.231], [8.81, 5.362, 19.836], [0.109, 6.45, 21.426], [5.361, 5.036, 21.905], [5.358, 1.151, 23.392], [0.106, 7.693, 23.016], [5.587, 0.528, 16.073], [3.607, 7.694, 23.016], [6.908, 10.291, 18.14], [8.853, 8.838, 23.44], [5.423, 5.332, 19.686], [8.924, 3.905, 17.331], [1.851, 7.77, 19.521], [7.168, 6.516, 19.279], [0.107, 2.447, 23.01], [1.857, 6.394, 23.382], [3.611, 3.918, 21.618], [1.857, 1.147, 23.383], [0.105, 1.199, 21.427], [7.075, 7.81, 17.664], [7.122, 1.36, 19.366], [7.104, 7.694, 23.017], [5.056, 5.683, 15.69], [0.146, 1.296, 19.275], [1.857, 10.281, 21.911], [3.186, 6.328, 16.022], [3.62, 6.663, 19.358], [1.877, 5.241, 19.804], [9.513, 3.091, 15.559], [8.891, 2.503, 18.915], [8.874, 10.575, 19.767], [3.615, 1.199, 21.429], [1.857, 8.837, 23.439], [3.703, 1.316, 19.386], [0.068, 4.792, 18.056], [7.104, 1.2, 21.43], [0.109, 3.919, 21.616], [5.354, 8.841, 23.445], [1.861, 5.033, 21.905], [8.857, 6.396, 23.384], [5.36, 3.594, 23.431], [8.154, 3.115, 14.089], [1.237, 9.484, 13.474], [3.477, 1.366, 15.937], [7.162, 6.841, 15.604], [7.291, 1.445, 14.434], [1.815, 9.551, 15.973], [8.507, 0.392, 16.408], [7.101, 2.506, 17.041], [4.73, 3.179, 15.279], [9.048, 8.278, 16.095], [2.016, 4.767, 15.673], [-0.204, 1.143, 16.086], [5.366, 3.968, 17.727], [5.515, 9.89, 13.943], [0.83, 3.685, 14.191], [3.71, 1.358, 11.478], [2.828, 3.128, 12.747], [3.113, 7.721, 14.552], [5.256, 7.834, 19.294]]}, "run_times": ["melt and quench of 2 cells with the learned potential PET-MAD, 64 runs (163 atoms): 2,871 to 4,697 s each on 4 vCPUs (AMD EPYC).", "r²SCAN relaxation in VASP, 126 runs (163 atoms): 988 to 4,144 s each on 16 vCPUs (AMD EPYC, Intel Xeon).", "HSE06 single point in VASP, 4 runs (163 atoms): 1,244 to 1,640 s each on 16 vCPUs (AMD EPYC, Intel Xeon)."]}